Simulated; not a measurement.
{"formula": "La2Cu4AgSn3", "space_group": "P-4m2", "property": "optical response and colour of a metal", "method": {"name": "r²SCAN", "program": "dft", "known_error": "In our tests on 21 metals, its reflectance near 633 nm missed the measured one by 4 percentage points in the median, but by 19 to 28 in copper, TiN and AuAl₂, and in an earlier test by 38 in VN."}, "notes": ["The spectrum is that of independent particles, without local fields or spin–orbit coupling. The free electrons' damping isn't calculated, but taken as 0.1 eV. The transitions between bands are smeared by 0.1 eV, and their lifetimes, which would smooth peaks and dips, are left out.", "A reflectance is a flat surface's at normal incidence, and the colour is that of its mirror reflection in daylight. They and ε are means over polarisations. The film is free-standing and has that mean ε, and the sunlight is AM1.5G. The sphere is far smaller than the wavelength, and a value for a range is a mean over photon energy.", "r²SCAN puts the filled d bands of Cu too high, so any transitions from them begin too low, in a true metal by some tenths of an eV. r²SCAN misplaces the f levels of La, so the transitions from or to them are unreliable.", "The lowest plasmon is taken as the first energy at which ε₁ rises through zero with an ε₂ under 2, or under 5 if that zero is sharp. The strongest peak of energy loss can lie far higher. Over 8 eV ε₁ often grazes zero, so the plasmon can be many eV wide, and another zero could have counted. Its energy hasn't been tested against measurement."], "structure": {"cell": {"a": 4.499, "c": 10.364}, "sites": [["La", "2g", 0, 0.5, 0.241], ["Cu", "1a", 0, 0, 0], ["Cu", "1b", 0.5, 0.5, 0], ["Cu", "2g", 0, 0.5, 0.6255], ["Ag", "1c", 0.5, 0.5, 0.5], ["Sn", "1d", 0, 0, 0.5], ["Sn", "2g", 0, 0.5, 0.87]], "relaxed_in": "r²SCAN", "starting_structure": "a calculated one from the Alexandria database"}, "values": {"unscreened_plasma_energy_of_free_electrons_eV": 4.06, "least_unscreened_plasma_energy_over_polarisations_eV": 3.13, "polarisation_of_plasmon_and_onset": "across c", "lowest_plasmon_eV": 12.69, "interband_onset_eV": null, "reflectance_percent": {"450 nm": 47, "550 nm": 50, "633 nm": 51, "650 nm": 51}, "permittivity_at_633_nm": {"ε1": 0.38, "ε2": 16}, "interband_ε2": {"0.5 eV": 49, "0.75 eV": 40, "1 eV": 30, "1.25 eV": 23, "1.5 eV": 21, "2 eV": 16, "3 eV": 11, "5 eV": 7.6}, "colour_CIELAB": {"L*": 76, "a*": 1, "b*": 4, "C*": 4}, "sunlight_absorbed_by_an_opaque_piece_percent": 44, "daylight_through_a_10_nm_film_percent": 30, "width_of_hyperbolic_range_eV": 0.0, "absorption_of_a_small_sphere_in_water_um2_per_um3": {"400 to 700 nm": 19, "700 to 1350 nm": 6.4}, "mean_interband_ε2_from_800_to_2500_nm": 31}, "ground_state": {"method": "r²SCAN", "program": "dft", "energy_above_hull_meV_per_atom": 25, "magnetic_order": "none"}, "notes_on_the_results": {"notes": ["The free electrons' plasma energy is 4.06 eV (4.5 across c and 3.1 along c). The plasmon is given for light polarised across c, where the crystal conducts best. That polarisation's ε₁ first rises through zero at 1.79 eV, but with an ε₂ of 16 that is too damped to count as a plasmon. The lowest zero that is sharp, or has little loss, is the plasmon at 12.69 eV.", "For light polarised across c, the ε₂ of the transitions between bands is already over 1 at 0.3 eV, the lowest energy that is looked at, so no onset is given. A clear window, in which it stays under 1 just above the plasmon, is looked for only where the plasmon lies under 5 eV.", "At 633 nm, by axis, ε is 2.5 + 18i across c and −3.8 + 12i along c. Depending on the polarisation, it reflects 49% across c and 53% along c, a contrast of 3 points by the unrounded values.", "The absorption of a small sphere of it in water has no strong, clear peak between 0.5 and 5 eV, but rises to 66 μm² per μm³ by 5 eV. The sphere's plasmon needs ε₁ near −3.5 and a small ε₂.", "From 3.25 eV to 3.71 eV, ε₁ is negative for one polarisation and positive for another, and that is the widest of several such stretches. But to count as hyperbolic it has to be larger in size than ε₂ in both, and no such range is 0.05 eV wide. Within that stretch it comes nearest at 3.42 eV, where ε is 0.66 + 12i across c and −0.63 + 11i along c."]}, "run_times": {"this_property": ["r²SCAN single point with independent-particle optics (10 atoms, 294 k-points, 147-point k-mesh for the optics, 165 bands, k·p interpolation between the k-points): 95 s on 4 vCPUs (AMD EPYC)."]}}